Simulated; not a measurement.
{"material": "amorphous Sc₀.₆Zr₀.₄O₁.₇ on 4H-SiC", "family": "amorphous insulators on GaN and silicon carbide", "design": {"channel": "4H-SiC", "host": "Sc", "guest": "Zr", "share": 0.4, "nitrogen": 0}, "what": "one cell of amorphous Sc₀.₆Zr₀.₄O₁.₇", "formula": "Sc24Zr16O68", "method": "Quenched from the melt with the learned potential PET-MAD, which also gave the vibrations, and relaxed with its cell in r²SCAN (our DFT code). The gap with vibrations is from one snapshot, so its difference from the gap at rest is noisy. A gap is at Γ. It passes over one filled level for every 20 anions, and up to as many empty ones that are spread over fewer than ten atoms. The optical permittivity is from r²SCAN in VASP.", "check_against_measurements": {"summary": "Barriers for holes were compared with 18 photoemission values from three groups, mostly of simple oxides on GaN. A change of insulator within one group's values was 0.63 eV off, against 1.03 eV for predicting no change, but among the metal oxides alone it was hardly better than predicting no change. Barriers for electrons failed the same check (1.6 eV off, no better than no change), and oxynitrides, the interface's own dipole and the other properties are unchecked.", "properties": {"barrier for holes": {"bar": "missed, with an error in a change of 0.63 eV, where 0.5 was allowed and predicting no change gives 1.03", "least_change_taken_as_resolved": "0.65 eV"}}, "failed": {"barrier for electrons": "an error in a change of 1.63 eV, against a bar of 0.50 and 1.60 for predicting no change"}}, "known_limit": "Against 12 measured cases on GaN and SiC, ten of this method's conduction edges were within about 0.8 eV, as often high as low. MgO's was about 3 eV too low, and that of an oxide of Al and Ti 1.5 eV too high. So a change in the barrier for electrons between insulators was no better than predicting none.", "caveats": ["By our own rule, a cell is partly crystallised if its cations' strongest Bragg peak is over half a perfect crystal's. Glassy ones have 0.15 to 0.4 of it, and some lie between.", "The hybrid's gaps of these glasses can miss those of real films by about 2 eV either way. Silica's is 9.9 eV against a measured 8.9 (Afanas'ev and Stesmans, 2000), and MgO's barriers on GaN are 2.3 eV for holes and 0.1 for electrons, against a measured 1.2 and 2.8 (Supardan and colleagues, 2019)."], "quench_ps": 13.8, "partly_crystallised": false, "density_g_cm3": 4.552, "optical_permittivity_zz": 4.492, "gap_ev": {"r2scan": 4.179, "hse06": 5.314, "dielectric_dependent_pbe0": 5.815, "dielectric_dependent_pbe0_with_vibrations": 5.659}, "cations": {"Sc": {"anions_around": 6.292, "median_bond_angstrom": 2.126}, "Zr": {"anions_around": 6.562, "median_bond_angstrom": 2.146}}, "largest_force_left_ev_angstrom": 0.041, "structure_from_learned_potential": {"lattice_angstrom": [[10.968, 0.0, 0.0], [0.0, 10.968, 0.0], [0.0, 0.0, 10.968]], "sites_fractional": [["Zr", 0.8772, 0.3584, 0.4153], ["O", 0.4311, 0.3881, 0.0223], ["O", 0.1271, 0.9668, 0.6408], ["Zr", 0.8828, 0.5633, 0.6818], ["Sc", 0.759, 0.5574, 0.9446], ["Zr", 0.0559, 0.8362, 0.2196], ["O", 0.6237, 0.1197, 0.2579], ["Sc", 0.0276, 0.6789, 0.9716], ["Sc", 0.7508, 0.8128, 0.771], ["O", 0.1789, 0.0461, 0.4198], ["Sc", 0.0154, 0.1077, 0.3558], ["O", 0.7043, 0.5392, 0.6048], ["O", 0.662, 0.984, 0.7057], ["Sc", 0.8524, 0.5709, 0.2214], ["Sc", 0.3198, 0.9478, 0.3304], ["Sc", 0.2857, 0.818, 0.94], ["Zr", 0.2035, 0.6177, 0.7141], ["O", 0.8928, 0.0236, 0.4872], ["Sc", 0.9912, 0.8668, 0.5716], ["O", 0.6724, 0.3964, 0.0232], ["O", 0.1856, 0.9662, 0.1878], ["O", 0.5045, 0.1509, 0.9878], ["O", 0.2409, 0.2914, 0.5728], ["Zr", 0.1819, 0.3507, 0.3716], ["O", 0.3878, 0.8483, 0.4857], ["O", 0.3919, 0.0896, 0.2138], ["Sc", 0.5473, 0.3137, 0.9031], ["O", 0.0551, 0.4981, 0.7061], ["O", 0.3664, 0.5824, 0.6136], ["O", 0.7992, 0.2845, 0.5669], ["O", 0.3647, 0.6647, 0.8482], ["O", 0.8431, 0.7392, 0.6097], ["O", 0.5853, 0.7711, 0.638], ["O", 0.529, 0.6458, 0.3723], ["Zr", 0.8016, 0.0998, 0.6327], ["O", 0.4631, 0.8607, 0.2165], ["O", 0.9295, 0.5248, 0.495], ["O", 0.9453, 0.8127, 0.0671], ["O", 0.1199, 0.7077, 0.5795], ["Sc", 0.1123, 0.3226, 0.7472], ["O", 0.6444, 0.869, 0.421], ["O", 0.5315, 0.4496, 0.7745], ["O", 0.8964, 0.9502, 0.7226], ["Zr", 0.1198, 0.0919, 0.0774], ["Sc", 0.8377, 0.9639, 0.0596], ["O", 0.2271, 0.4121, 0.1874], ["O", 0.3985, 0.5998, 0.1153], ["Zr", 0.0495, 0.3938, 0.0981], ["O", 0.2578, 0.1947, 0.0158], ["Sc", 0.0518, 0.0313, 0.795], ["O", 0.0423, 0.3225, 0.9199], ["O", 0.8118, 0.4304, 0.8063], ["Sc", 0.6662, 0.3702, 0.6581], ["O", 0.9981, 0.4302, 0.2796], ["O", 0.2423, 0.7565, 0.3162], ["Zr", 0.5279, 0.9487, 0.5652], ["O", 0.3422, 0.281, 0.3468], ["O", 0.0346, 0.265, 0.4538], ["O", 0.2604, 0.4396, 0.7901], ["O", 0.6528, 0.0927, 0.5015], ["O", 0.8864, 0.6699, 0.8395], ["O", 0.7256, 0.9094, 0.9258], ["Sc", 0.3619, 0.2679, 0.1591], ["O", 0.9472, 0.999, 0.2169], ["O", 0.5273, 0.33, 0.5432], ["O", 0.1932, 0.98, 0.9225], ["O", 0.0382, 0.6466, 0.232], ["O", 0.4283, 0.2369, 0.7794], ["Sc", 0.6303, 0.05, 0.8753], ["Sc", 0.0578, 0.637, 0.422], ["Sc", 0.3249, 0.5119, 0.949], ["Zr", 0.7233, 0.2628, 0.1772], ["O", 0.6505, 0.6708, 0.854], ["O", 0.8884, 0.2956, 0.0868], ["Sc", 0.746, 0.0146, 0.3539], ["Zr", 0.3462, 0.0973, 0.8731], ["O", 0.1553, 0.5371, 0.0162], ["Sc", 0.6944, 0.6946, 0.5002], ["O", 0.3896, 0.0067, 0.6995], ["Sc", 0.5173, 0.6338, 0.7413], ["O", 0.44, 0.9407, 0.9535], ["O", 0.1856, 0.7562, 0.0777], ["O", 0.1423, 0.7391, 0.8365], ["Sc", 0.3876, 0.3742, 0.6576], ["Zr", 0.8639, 0.2508, 0.9062], ["O", 0.7783, 0.6931, 0.3335], ["Sc", 0.5486, 0.4865, 0.1421], ["O", 0.4141, 0.074, 0.4687], ["O", 0.9674, 0.0776, 0.9648], ["O", 0.698, 0.9159, 0.181], ["O", 0.7372, 0.1322, 0.0229], ["O", 0.9172, 0.5369, 0.049], ["O", 0.2195, 0.5358, 0.3919], ["O", 0.9476, 0.1888, 0.7424], ["Zr", 0.525, 0.0076, 0.1283], ["O", 0.6799, 0.6237, 0.1243], ["O", 0.6985, 0.2124, 0.7954], ["O", 0.1035, 0.218, 0.2143], ["Sc", 0.3639, 0.6764, 0.4499], ["Zr", 0.6193, 0.7555, 0.2495], ["Sc", 0.5112, 0.216, 0.3985], ["O", 0.004, 0.8165, 0.3959], ["O", 0.7557, 0.4236, 0.282], ["O", 0.1945, 0.1561, 0.7625], ["Zr", 0.2338, 0.6107, 0.1943], ["O", 0.5391, 0.3277, 0.2287], ["O", 0.8365, 0.1968, 0.3168], ["Zr", 0.2567, 0.0906, 0.585]]}, "structure_after_r2scan": {"lattice_angstrom": [[10.89, 0.091, -0.047], [0.091, 11.094, 0.076], [-0.047, 0.076, 10.953]], "sites_fractional": [["Zr", 0.8767, 0.3571, 0.4128], ["O", 0.4309, 0.3854, 0.0251], ["O", 0.1319, 0.9684, 0.6421], ["Zr", 0.8823, 0.5642, 0.6828], ["Sc", 0.7577, 0.5548, 0.9455], ["Zr", 0.0502, 0.8348, 0.2229], ["O", 0.6262, 0.1141, 0.2509], ["Sc", 0.0261, 0.6805, 0.9728], ["Sc", 0.7514, 0.8127, 0.7694], ["O", 0.1806, 0.0497, 0.4222], ["Sc", 0.0177, 0.1075, 0.3498], ["O", 0.7002, 0.544, 0.6097], ["O", 0.6661, 0.9868, 0.7018], ["Sc", 0.8507, 0.5693, 0.2228], ["Sc", 0.3177, 0.9501, 0.3311], ["Sc", 0.2854, 0.8161, 0.9424], ["Zr", 0.205, 0.6188, 0.7177], ["O", 0.8981, 0.0238, 0.4869], ["Sc", 0.9962, 0.8676, 0.5734], ["O", 0.6709, 0.3956, 0.0214], ["O", 0.1717, 0.97, 0.1968], ["O", 0.5077, 0.1445, 0.9815], ["O", 0.2396, 0.2964, 0.5746], ["Zr", 0.1821, 0.3523, 0.3748], ["O", 0.3867, 0.8523, 0.487], ["O", 0.3869, 0.0884, 0.2119], ["Sc", 0.5441, 0.3116, 0.9022], ["O", 0.0566, 0.5002, 0.703], ["O", 0.3667, 0.584, 0.6153], ["O", 0.7979, 0.2848, 0.564], ["O", 0.3659, 0.6635, 0.8496], ["O", 0.8456, 0.739, 0.6093], ["O", 0.5881, 0.7745, 0.6391], ["O", 0.5294, 0.6514, 0.3784], ["Zr", 0.8046, 0.1005, 0.627], ["O", 0.4578, 0.8608, 0.2183], ["O", 0.9249, 0.5229, 0.4927], ["O", 0.9448, 0.815, 0.0664], ["O", 0.1248, 0.7086, 0.5789], ["Sc", 0.1172, 0.3259, 0.7486], ["O", 0.6452, 0.8707, 0.4184], ["O", 0.5324, 0.4491, 0.7753], ["O", 0.9005, 0.9477, 0.7216], ["Zr", 0.1263, 0.094, 0.0722], ["Sc", 0.8367, 0.9643, 0.0593], ["O", 0.226, 0.4108, 0.1892], ["O", 0.399, 0.5949, 0.1219], ["Zr", 0.0489, 0.3933, 0.0967], ["O", 0.2627, 0.1947, 0.0129], ["Sc", 0.0518, 0.0312, 0.7947], ["O", 0.0448, 0.3228, 0.9196], ["O", 0.8143, 0.43, 0.8066], ["Sc", 0.669, 0.3724, 0.6595], ["O", 0.9973, 0.429, 0.2786], ["O", 0.2407, 0.7559, 0.3175], ["Zr", 0.5329, 0.9501, 0.5614], ["O", 0.3418, 0.2776, 0.3493], ["O", 0.0351, 0.2619, 0.4504], ["O", 0.2612, 0.4416, 0.7931], ["O", 0.6562, 0.093, 0.4954], ["O", 0.8864, 0.6679, 0.84], ["O", 0.729, 0.9121, 0.9217], ["Sc", 0.3599, 0.2686, 0.1623], ["O", 0.9262, 0.9907, 0.2299], ["O", 0.5285, 0.3282, 0.5457], ["O", 0.1946, 0.98, 0.9232], ["O", 0.0357, 0.6467, 0.2348], ["O", 0.4229, 0.2409, 0.7802], ["Sc", 0.6358, 0.0543, 0.8701], ["Sc", 0.0552, 0.6361, 0.4258], ["Sc", 0.326, 0.5126, 0.9526], ["Zr", 0.7247, 0.2584, 0.1746], ["O", 0.6514, 0.6724, 0.8541], ["O", 0.8882, 0.298, 0.0844], ["Sc", 0.7517, 0.009, 0.347], ["Zr", 0.3477, 0.0949, 0.8705], ["O", 0.1553, 0.539, 0.0182], ["Sc", 0.6942, 0.6969, 0.4991], ["O", 0.3946, 0.0102, 0.7009], ["Sc", 0.5206, 0.6331, 0.739], ["O", 0.4351, 0.9369, 0.9583], ["O", 0.1852, 0.7569, 0.0808], ["O", 0.141, 0.7407, 0.8375], ["Sc", 0.3886, 0.378, 0.6565], ["Zr", 0.8644, 0.252, 0.9044], ["O", 0.7764, 0.6927, 0.3315], ["Sc", 0.5523, 0.481, 0.1452], ["O", 0.4162, 0.075, 0.4682], ["O", 0.9702, 0.0791, 0.9673], ["O", 0.6918, 0.9097, 0.1735], ["O", 0.7414, 0.1345, 0.0187], ["O", 0.9164, 0.5386, 0.0505], ["O", 0.2185, 0.5353, 0.3928], ["O", 0.9453, 0.1862, 0.7422], ["Zr", 0.5204, 0.0044, 0.1261], ["O", 0.677, 0.621, 0.1241], ["O", 0.6967, 0.217, 0.7933], ["O", 0.1023, 0.2165, 0.2083], ["Sc", 0.3609, 0.6827, 0.4523], ["Zr", 0.6149, 0.7535, 0.2466], ["Sc", 0.5164, 0.2144, 0.401], ["O", 0.0023, 0.8136, 0.3987], ["O", 0.7521, 0.4222, 0.2776], ["O", 0.1931, 0.1559, 0.7618], ["Zr", 0.2319, 0.6094, 0.1977], ["O", 0.5393, 0.3219, 0.2307], ["O", 0.8369, 0.1981, 0.3159], ["Zr", 0.2583, 0.0929, 0.5858]]}, "run_times": ["r²SCAN and HSE06 on the channel's crystal in our DFT code (8 atoms): 8 s on 16 vCPUs (Intel Xeon).", "melt, quench and vibrations of the glass with PET-MAD, 6 runs (108 atoms): 1,836 to 2,384 s each on 4 vCPUs (AMD EPYC).", "r²SCAN relaxation of the glass in our DFT code, 6 runs (108 atoms): 117 to 609 s each on 16 vCPUs (AMD EPYC, Intel Xeon).", "levels of the glass in our DFT code, once with HSE06 and twice with dielectric-dependent PBE0, 6 runs (108 atoms): 247 to 283 s each on 16 vCPUs (AMD EPYC).", "melt and quench of the insulator on the channel with PET-MAD, 10 runs (280 atoms): 888 to 2,321 s each on 16 vCPUs (AMD EPYC, Intel Xeon).", "r²SCAN relaxation of the stack in our DFT code, 10 runs (376 atoms): 186 to 505 s each on 16 vCPUs (AMD EPYC, Intel Xeon)."]}